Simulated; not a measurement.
{"formula": "RbNiNpS4", "space_group": "P2_1/m", "property": "orbital make-up of the electronic states", "method": {"name": "r²SCAN, with Löwdin's projections of the states", "program": "our DFT code", "known_error": "In our tests on 61 crystals, our DFT code and VASP agreed within 0.05 eV on a centre and 1 point on a share nine times in ten, but another choice of orbitals often changes a share by 10 to 60% of itself, and typically moves a centre by 0.1 eV, or by 0.3 for an early metal's d and 0.7 for a metal's p."}, "notes": ["Our DFT code projects the states on free atoms' orbitals, made orthogonal by Löwdin's method, and our own script averages over energy, so counts and shares are approximate.", "A shell's centre is the mean energy of the middle 80% of its filled states, over all its element's atoms, and its marks are the means around their 10% and 90% points. Its count includes its share of the bonds, so a formally empty shell has one too.", "Energies are from the valence-band top, and states are counted down to −12 eV, or −17 for Rb 4p, Np 6d and S 3p. A shell may have gaps between its marks, so its centre is a mean and needn't be a level. Weight in a distant band can pull a mark far out, and the centre too.", "In reality the 5f states of Np are much changed by spin–orbit coupling and by correlation, which are left out, so their figures are only a rough guide.", "The shares of the highest filled and the lowest empty state are means over any states that are degenerate with them. Those within 0.3 eV can differ, since a flatter band nearby can outweigh that state.", "The rest of the states lies in shells that aren't named, such as most elements' outer s, or in no orbital, as between the atoms. Most metals' empty p shells aren't projected on, so their neighbours' counts and shares take in part of that weight.", "The d shell of Np is wide enough to take in part of the neighbours' states, so its weight in the filled states can be too high.", "These states are calculated without spin–orbit coupling, which would split Rb 4p.", "The remaining notes are on the crystal's structure and ground state.", "A partly filled 5f shell has several states in r²SCAN, and a calculation can end in one that is up to 0.1 eV per atom above the lowest, with another gap and another ranking of the magnetic orders.", "The ground state's moments on neptunium are the spins alone, without the orbital moments that spin–orbit coupling brings. The real moments on neptunium, and their order, may be quite different, or they may vanish.", "r²SCAN puts the filled 5f levels of neptunium too high and the empty ones too low, so the real gap may be much wider than r²SCAN's.", "r²SCAN can choose the wrong magnetic order, or give one to a crystal that really has none."], "structure": {"cell": {"a": 6.611, "b": 5.83, "c": 9.12, "beta": 107.51}, "sites": [["Rb", "2e", 0.2545, 0.25, 0.0558], ["Ni", "2e", 0.7631, 0.25, 0.6741], ["Np", "2e", 0.2555, 0.25, 0.5517], ["S", "2e", 0.5481, 0.25, 0.8157], ["S", "2e", 0.5826, 0.25, 0.4285], ["S", "4f", 0.0104, 0.5029, 0.6999]], "relaxed_in": "r²SCAN", "starting_structure": "a calculated one from the Alexandria database"}, "values": {"filled_shells": {"Rb 4p": {"electrons_per_atom": 6.0, "centre_eV": -10.57, "lower_mark_eV": -10.8, "upper_mark_eV": -10.4}, "Ni 3d": {"electrons_per_atom": 8.5, "centre_eV": -2.45, "lower_mark_eV": -4.2, "upper_mark_eV": -0.5}, "Np 6d": {"electrons_per_atom": 2.4, "centre_eV": null, "lower_mark_eV": null, "upper_mark_eV": -1.1}, "Np 5f": {"electrons_per_atom": 3.9, "centre_eV": -0.95, "lower_mark_eV": -2.4, "upper_mark_eV": -0.3}, "S 3p": {"electrons_per_atom": 4.6, "centre_eV": -2.66, "lower_mark_eV": -4.6, "upper_mark_eV": -0.7}}, "shares_within_0.3_eV_of_the_valence_band_top_percent": {"S 3p": 40, "Np 5f": 29, "Ni 3d": 26, "Np 6d": 2, "the rest": 3}, "shares_within_0.3_eV_of_the_conduction_band_bottom_percent": {"S 3p": 40, "Np 5f": 30, "Ni 3d": 25, "Np 6d": 1, "the rest": 4}, "shares_of_the_highest_filled_state_percent": {"Np 5f": 40, "S 3p": 29, "Ni 3d": 27, "Np 6d": 1, "the rest": 3}, "shares_of_the_lowest_empty_state_percent": {"Np 5f": 45, "S 3p": 35, "Ni 3d": 16, "Np 6d": 1, "the rest": 3}}, "ground_state": {"method": "r²SCAN", "program": "our DFT code", "energy_above_hull_meV_per_atom": 102, "magnetic_order": "antiferromagnetic"}, "notes_on_the_results": {"notes": ["Part of Np 6d lies far down, among the s bands, which pull its lower mark down to −12.6 eV, and can pull its centre too, which comes out at −4.68 eV, so neither is given as a value.", "The highest energy at which Rb 4p holds most of the states is −10.36 eV, and the next band begins 4.70 eV above that."]}, "run_times": {"this_property": ["Our DFT code, r²SCAN single point with density of states (14 atoms, 100 k-points, 630-point k-mesh for the density of states, spin-polarised): 3.2 min on 16 vCPUs (Intel Xeon)."]}}